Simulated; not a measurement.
{"formula": "Cu3Nb2O8", "space_group": "P-1", "property": "orbital make-up of the electronic states", "method": {"name": "r²SCAN, with Löwdin's projections of the states", "program": "our DFT code", "known_error": "In our tests on 61 crystals, our DFT code and VASP agreed within 0.05 eV on a centre and 1 point on a share nine times in ten, but another choice of orbitals often changes a share by 10 to 60% of itself, and typically moves a centre by 0.1 eV, or by 0.3 for an early metal's d and 0.7 for a metal's p."}, "notes": ["Our DFT code projects the states on free atoms' orbitals, made orthogonal by Löwdin's method, and our own script averages over energy, so counts and shares are approximate.", "A shell's centre is the mean energy of the middle 80% of its filled states, over all its element's atoms, and its marks are the means around their 10% and 90% points. Its count includes its share of the bonds, so a formally empty shell has one too.", "What a shell has below the lowest energy that is counted, as in the 2s bands of N, O and F, is left out, so its count can be short.", "Energies are from the valence-band top, and states are counted down to −12 eV. A shell may have gaps between its marks, so its centre is a mean and needn't be a level. Weight in a distant band can pull a mark far out, and the centre too.", "The shares of the highest filled and the lowest empty state are means over any states that are degenerate with them. Those within 0.3 eV can differ, since a flatter band nearby can outweigh that state.", "The rest of the states lies in shells that aren't named, such as most elements' outer s, or in no orbital, as between the atoms. Most metals' empty p shells aren't projected on, so their neighbours' counts and shares take in part of that weight.", "The remaining notes are on the crystal's structure and ground state.", "r²SCAN can choose the wrong magnetic order, or give one to a crystal that really has none."], "caution": "The crystal's structure or ground state is in some doubt; see the notes after the results.", "values": {"filled_shells": {"Cu 3d": {"electrons_per_atom": 9.2, "centre_eV": -2.1, "lower_mark_eV": -4.8, "upper_mark_eV": -0.6}, "Nb 4d": {"electrons_per_atom": 2.5, "centre_eV": -4.48, "lower_mark_eV": -6.1, "upper_mark_eV": -1.5}, "O 2p": {"electrons_per_atom": 5.0, "centre_eV": -3.47, "lower_mark_eV": -5.8, "upper_mark_eV": -1.0}}, "shares_within_0.3_eV_of_the_valence_band_top_percent": {"Cu 3d": 49, "O 2p": 44, "Nb 4d": 3, "the rest": 3}, "shares_within_0.3_eV_of_the_conduction_band_bottom_percent": {"Cu 3d": 60, "O 2p": 23, "Nb 4d": 10, "the rest": 6}, "shares_of_the_highest_filled_state_percent": {"O 2p": 56, "Cu 3d": 37, "Nb 4d": 3, "the rest": 3}, "shares_of_the_lowest_empty_state_percent": {"Cu 3d": 63, "O 2p": 19, "Nb 4d": 12, "the rest": 6}}, "structure": {"cell": {"a": 5.184, "b": 5.468, "c": 6.039, "alpha": 73.09, "beta": 82.62, "gamma": 66.15}, "sites": [["Cu", "1a", 0, 0, 0], ["Cu", "2i", 0.4617, 0.0691, 0.2392], ["Nb", "2i", 0.2203, 0.5419, 0.6535], ["O", "2i", 0.171, 0.3105, 0.4016], ["O", "2i", 0.2385, 0.2022, 0.8987], ["O", "2i", 0.2657, 0.7446, 0.8329], ["O", "2i", 0.3625, 0.738, 0.3693]], "relaxed_in": "r²SCAN", "starting_structure": "a calculated one from the Materials Project"}, "ground_state": {"method": "r²SCAN", "program": "our DFT code", "energy_above_hull_meV_per_atom": 28, "magnetic_order": "antiferromagnetic"}, "notes_on_the_results": {"notes": ["The remaining notes are on the crystal's structure and ground state.", "Without a U, the gap in r²SCAN of a compound with moments on an open d shell can be several times too narrow."]}, "run_times": {"this_property": ["Our DFT code, r²SCAN single point with density of states (26 atoms, 75 k-points, 700-point k-mesh for the density of states, spin-polarised): 3.0 min on 16 vCPUs (AMD EPYC)."]}}